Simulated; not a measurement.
{"formula": "Rb3LiNp2Se6", "space_group": "C2/m", "property": "orbital make-up of the electronic states", "method": {"name": "r²SCAN+rVV10, with Löwdin's projections of the states", "program": "our DFT code", "known_error": "In our tests on 61 crystals, our DFT code and VASP agreed within 0.05 eV on a centre and 1 point on a share nine times in ten, but another choice of orbitals often changes a share by 10 to 60% of itself, and typically moves a centre by 0.1 eV, or by 0.3 for an early metal's d and 0.7 for a metal's p."}, "notes": ["Our DFT code projects the states on free atoms' orbitals, made orthogonal by Löwdin's method, and our own script averages over energy, so counts and shares are approximate.", "A shell's centre is the mean energy of the middle 80% of its filled states, over all its element's atoms, and its marks are the means around their 10% and 90% points. Its count includes its share of the bonds, so a formally empty shell has one too.", "Energies are from the valence-band top, and states are counted down to −12 eV, or −17 for Rb 4p, Np 6d and Se 4p. A shell may have gaps between its marks, so its centre is a mean and needn't be a level. Weight in a distant band can pull a mark far out, and the centre too.", "In reality the 5f states of Np are much changed by spin–orbit coupling and by correlation, which are left out, so their figures are only a rough guide.", "The shares of the highest filled and the lowest empty state are means over any states that are degenerate with them. Those within 0.3 eV can differ, since a flatter band nearby can outweigh that state.", "The rest of the states lies in shells that aren't named, such as most elements' outer s, or in no orbital, as between the atoms. Most metals' empty p shells aren't projected on, so their neighbours' counts and shares take in part of that weight.", "The d shell of Np is wide enough to take in part of the neighbours' states, so its weight in the filled states can be too high.", "These states are calculated without spin–orbit coupling, which would split Rb 4p and Se 4p.", "The remaining notes are on the crystal's structure and ground state.", "A partly filled 5f shell has several states in r²SCAN, and a calculation can end in one that is up to 0.1 eV per atom above the lowest, with another gap and another ranking of the magnetic orders.", "The ground state's moments on neptunium are the spins alone, without the orbital moments that spin–orbit coupling brings. The real moments on neptunium, and their order, may be quite different, or they may vanish.", "r²SCAN puts the filled 5f levels of neptunium too high and the empty ones too low, so the real gap may be much wider than r²SCAN's.", "With spin–orbit coupling a gap in r²SCAN+rVV10 is usually too narrow, so it needn't be nearer the real one than the gap without.", "r²SCAN+rVV10 can choose the wrong magnetic order, or give one to a crystal that really has none."], "caution": "The crystal's structure or ground state is in some doubt; see the notes after the results.", "structure": {"cell": {"a": 7.307, "b": 12.669, "c": 8.2, "beta": 107.08}, "sites": [["Rb", "2a", 0, 0, 0], ["Rb", "4g", 0, 0.3413, 0], ["Li", "2d", 0, 0.5, 0.5], ["Np", "4h", 0, 0.1673, 0.5], ["Se", "4i", 0.2197, 0, 0.6917], ["Se", "8j", 0.2391, 0.3264, 0.6972]], "relaxed_in": "r²SCAN+rVV10", "starting_structure": "a calculated one from the Alexandria database"}, "values": {"filled_shells": {"Rb 4p": {"electrons_per_atom": 6.0, "centre_eV": -10.55, "lower_mark_eV": -11.1, "upper_mark_eV": -10.3}, "Np 6d": {"electrons_per_atom": 2.3, "centre_eV": null, "lower_mark_eV": null, "upper_mark_eV": -1.2}, "Np 5f": {"electrons_per_atom": 3.9, "centre_eV": -0.65, "lower_mark_eV": -1.5, "upper_mark_eV": -0.1}, "Se 4p": {"electrons_per_atom": 4.7, "centre_eV": -1.48, "lower_mark_eV": -2.6, "upper_mark_eV": -0.5}}, "shares_within_0.3_eV_of_the_valence_band_top_percent": {"Np 5f": 56, "Se 4p": 41, "Np 6d": 1, "the rest": 2}, "shares_within_0.3_eV_of_the_conduction_band_bottom_percent": {"Np 5f": 84, "Se 4p": 10, "Np 6d": 3, "the rest": 3}, "shares_of_the_highest_filled_state_percent": {"Np 5f": 55, "Se 4p": 43, "the rest": 2}, "shares_of_the_lowest_empty_state_percent": {"Np 5f": 89, "Se 4p": 5, "Np 6d": 4, "the rest": 2}}, "ground_state": {"method": "r²SCAN+rVV10", "program": "our DFT code", "energy_above_hull_meV_per_atom": 11, "magnetic_order": "antiferromagnetic"}, "notes_on_the_results": {"notes": ["Part of Np 6d lies far down, among the s bands, which pull its lower mark down to −11.7 eV, and can pull its centre too, which comes out at −3.25 eV, so neither is given as a value.", "The highest energy at which Rb 4p holds most of the states is −10.08 eV, and the next band begins 6.95 eV above that.", "The remaining notes are on the crystal's structure and ground state.", "The ground state's band edges weren't searched for again with spin–orbit coupling, so its gap with that may be too wide."]}, "run_times": {"this_property": ["Our DFT code, r²SCAN+rVV10 single point with density of states (24 atoms, 48 k-points, 280-point k-mesh for the density of states, spin-polarised): 19 min on 16 vCPUs (Intel Xeon)."]}}